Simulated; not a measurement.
{"formula": "TaFe2Ir", "space_group": "P4/mmm", "property": "electric field gradients and quadrupole couplings", "method": {"name": "r²SCAN", "program": "dft", "known_error": "These runs use the DFT code's usual PAW data, as the ground state did."}, "notes": ["The gradients are for atoms at rest. Vzz is the tensor's principal value of largest size. A coupling is the size of eQVzz/h, for the isotope's tabulated quadrupole moment Q (Stone, IAEA, INDC(NDS)-0833, 2021).", "Spin–orbit coupling is left out, which can move the gradients at and beside Ta and Ir. In our tests it moved some heavy elements' by next to nothing, and Bi's in Bi₂Se₃ by over half.", "The gradients are those of the magnetic state, whose order, uneven filling of the orbitals or slight distortion can give a site a gradient or an asymmetry that the structure's symmetry forbids. Where it makes a site's atoms differ, the largest is given. An NQR line leaves out the hyperfine field of that order, which would split it.", "The remaining notes are on the crystal's structure and ground state.", "r²SCAN puts the magnetic metals Cr, Fe and Co too low in energy beside many of their compounds, so one that has been made can seem unstable, most of all where that element is among its competing phases.", "r²SCAN can give a metal moments that are too large, or that the real one lacks, and can choose the wrong order."], "caution": "Some of these results are doubtful; see the notes after them.", "values": {"sites": {"Ta": {"Vzz_1e21_V_per_m2": 2.26, "asymmetry": 0.0, "isotope": "181Ta", "quadrupole_coupling_size_MHz": 173, "highest_NQR_line_MHz": 37.1}, "Fe": {"Vzz_1e21_V_per_m2": 5.24, "asymmetry": 0.09}, "Ir": {"Vzz_1e21_V_per_m2": 5.44, "asymmetry": 0.0, "Vzz_axis": "along c", "isotope": "191Ir", "quadrupole_coupling_size_MHz": 107, "highest_NQR_line_MHz": 53.7}}}, "structure": {"cell": {"a": 3.861, "c": 3.66}, "sites": [["Ta", "1a", 0, 0, 0], ["Fe", "2e", 0, 0.5, 0.5], ["Ir", "1c", 0.5, 0.5, 0]], "relaxed_in": "r²SCAN", "starting_structure": "a calculated one from the Alexandria database"}, "ground_state": {"method": "r²SCAN", "program": "dft", "energy_above_hull_meV_per_atom": 101, "magnetic_order": "antiferromagnetic"}, "notes_on_the_results": {"notes": ["By Löwdin's projections in the DFT code, Ir's d orbitals hold 7.98 electrons, and dxy + dx²−y² − (dxz + dyz)/2 − dz² is −0.05, with z along the axis of Vzz. These counts move charge from anions to cations, so they compare only between sites with like neighbours, and to about 0.03 electron. A positive imbalance makes Vzz more positive, but uneven p orbitals, which aren't counted, often outweigh it.", "The gradient at Ir is less sure than the known error says.", "At Ta and Fe, a coarser mesh of k-points may change the gradient by up to a quarter, or by 0.04 × 10²¹ V/m² where it is small."]}, "run_times": {"this_property": ["r²SCAN single point with electric field gradients (4 atoms, 18,522 k-points, spin-polarised): 3.0 min on 16 vCPUs (Intel Xeon).", "r²SCAN single point with electric field gradients on a coarser k-mesh as a check (4 atoms, 7,128 k-points, spin-polarised): 2.1 min on 4 vCPUs (Intel Xeon).", "r²SCAN single point (4 atoms, 3,744 k-points, spin-polarised): 37 s on 16 vCPUs (AMD EPYC).", "Together these used 66 vCPU-minutes."]}}